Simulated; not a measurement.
{"formula": "CuGaF5", "space_group": "Immm", "property": "magnetic ground state among collinear orders", "method": {"name": "r²SCAN+U (U = 3 eV on Cu)", "program": "dft", "known_error": "It can choose the wrong order, or give one to a crystal that really has none, and on three antiferromagnets of divalent Cu in our tests, r²SCAN with a U made the strongest coupling 1.3 to 1.9 times the measured one. Its competing phases and elements may have used any of our builds. Put on one zero, their energies agreed within 0.13 meV per atom in nine of ten, but about one magnetic run in fifty ended in another state."}, "notes": ["The moments are spins alone, and a site's is that within a sphere whose radius is about 0.4 of its atom's shortest bond.", "A label such as F3 counts that element's sites, in the structure's order.", "In our tests on five chlorides and bromides, the gap in r²SCAN with a U was up to 1.5 eV too narrow. We have tested no fluoride, whose gap may be several eV too narrow."], "caution": "Some of these results are doubtful; see the notes after them.", "structure": {"cell": {"a": 3.695, "b": 6.224, "c": 7.463}, "sites": [["Cu", "2a", 0, 0, 0], ["Ga", "2c", 0.5, 0.5, 0], ["F", "2d", 0.5, 0, 0.5], ["F", "4h", 0, 0.301, 0.5], ["F", "4i", 0, 0, 0.2463]], "relaxed_in": "r²SCAN+U (U = 3 eV on Cu)", "starting_structure": "a calculated one from the Alexandria database"}, "values": {"magnetic_order": "antiferromagnetic", "kind_of_order_is_decided_in_this_method": true, "net_moment_μB_per_formula_unit": 0.0, "site_moments_μB": {"Cu": [0.81, -0.81], "F3": [0.03, -0.03]}, "list_of_orders": [{"order": "the ground state's order (spins opposed in all of the Cu–Cu pairs at 3.70 Å, half at 5.20 Å, all at 6.22 Å and none at 7.46 Å)", "energy_meV_per_magnetic_atom": -2.9}, {"order": "spins opposed in all of the Cu–Cu pairs at 3.70 Å, half at 5.20 Å, all at 6.22 Å and all at 7.46 Å", "energy_meV_per_magnetic_atom": -2.9}, {"order": "spins opposed in all of the Cu–Cu pairs at 3.70 Å, half at 5.20 Å, none at 6.22 Å and all at 7.46 Å", "energy_meV_per_magnetic_atom": -2.9}, {"order": "spins opposed in half of the Cu–Cu pairs at 3.70 Å, 3/4 at 5.20 Å, half at 6.22 Å and none at 7.46 Å", "energy_meV_per_magnetic_atom": -2.0}, {"order": "parallel spins", "energy_meV_per_magnetic_atom": 0}]}, "ground_state": {"method": "r²SCAN+U", "program": "dft", "energy_above_hull_meV_per_atom": 54}, "notes_on_the_results": {"notes": ["By their coarse meshes of k-points, the list's energies can be several meV off.", "Spins are opposed in all of the Cu–Cu pairs at 3.70 Å and in half at 5.20 Å. The spins form alternating (110) layers, 3.2 Å apart.", "This is the lowest state found from eight collinear starts. The list's distances and energies, per Cu, are from rougher runs with fewer k-points, on the structure relaxed from parallel spins. With the full k-points, and relaxed only where that promised a gain, this state lies 2.9 meV per Cu below parallel spins. Relaxing this order promised next to no gain, so its structure is the one to which the parallel start relaxed. The list leaves out further states, from −1.2 up.", "The electrons with a U may settle in several states, and this is the lowest that a search found in this cell."]}}